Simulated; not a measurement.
{"formula": "CaY3", "space_group": "P-6m2", "property": "a calculation that gave no result", "of": {"calculation": "magnetocrystalline anisotropy", "settings": {"functional": "r2SCAN", "self-consistent": false}}, "method": {"name": "magnetocrystalline anisotropy, for the crystal as relaxed in r²SCAN", "program": "dft"}, "notes": ["The remaining notes are on the crystal's structure and ground state.", "r²SCAN can give a metal moments that are too large, or that the real one lacks, and can choose the wrong order."], "caution": "The crystal's structure or ground state is in some doubt; see the notes after the results.", "structure": {"cell": {"a": 3.678, "c": 12.05}, "sites": [["Ca", "1a", 0, 0, 0], ["Y", "1b", 0, 0, 0.5], ["Y", "2h", "1/3", "2/3", 0.2625]], "relaxed_in": "r²SCAN", "starting_structure": "a calculated one from the Alexandria database"}, "ground_state": {"method": "r²SCAN", "program": "dft", "energy_above_hull_meV_per_atom": 39, "magnetic_order": "ferrimagnetic", "kind_of_order_is_decided_in_this_method": false}, "notes_on_the_results": {"notes": ["The anisotropy is not settled, since the spins' response to spin–orbit coupling could not be solved.", "The remaining notes are on the crystal's structure and ground state.", "The magnetic order is undecided, since most of the net moment is that of Y spins, alone or in chains or layers, on which the other spins' couplings largely cancel, and no order was obtained that differs only in that these alternate."]}, "run_times": {"this_calculation": ["r²SCAN single point with force-theorem magnetic anisotropy, stopped by an error (4 atoms, 300 k-points, spin-polarised): 22 s on 16 vCPUs (AMD EPYC)."]}}